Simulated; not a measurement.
{"formula": "La2Pd3AgGa4", "space_group": "P-4m2", "property": "optical response and colour of a metal", "method": {"name": "r²SCAN", "program": "dft", "known_error": "In our tests on 21 metals, its reflectance near 633 nm missed the measured one by 4 percentage points in the median, but by 19 to 28 in copper, TiN and AuAl₂, and in an earlier test by 38 in VN."}, "notes": ["The spectrum is that of independent particles, without local fields or spin–orbit coupling. The free electrons' damping isn't calculated, but taken as 0.1 eV. The transitions between bands are smeared by 0.1 eV, and their lifetimes, which would smooth peaks and dips, are left out.", "A reflectance is a flat surface's at normal incidence, and the colour is that of its mirror reflection in daylight. They and ε are means over polarisations. The film is free-standing and has that mean ε, and the sunlight is AM1.5G. The sphere is far smaller than the wavelength, and a value for a range is a mean over photon energy.", "r²SCAN misplaces the f levels of La, so the transitions from or to them are unreliable.", "The lowest plasmon is taken as the first energy at which ε₁ rises through zero with an ε₂ under 2, or under 5 if that zero is sharp. The strongest peak of energy loss can lie far higher. Over 8 eV ε₁ often grazes zero, so the plasmon can be many eV wide, and another zero could have counted. Its energy hasn't been tested against measurement."], "values": {"unscreened_plasma_energy_of_free_electrons_eV": 4.49, "least_unscreened_plasma_energy_over_polarisations_eV": 3.31, "polarisation_of_plasmon_and_onset": "across c", "lowest_plasmon_eV": 12.42, "interband_onset_eV": null, "reflectance_percent": {"450 nm": 50, "550 nm": 59, "633 nm": 65, "650 nm": 65}, "permittivity_at_633_nm": {"ε1": -9.2, "ε2": 14}, "interband_ε2": {"0.5 eV": 98, "0.75 eV": 54, "1 eV": 36, "1.25 eV": 24, "1.5 eV": 18, "2 eV": 13, "3 eV": 6.1, "5 eV": 5.9}, "plasmonic_quality_−ε1/ε2_at_633_nm": 0.67, "colour_CIELAB": {"L*": 82, "a*": 1, "b*": 10, "C*": 10}, "sunlight_absorbed_by_an_opaque_piece_percent": 34, "daylight_through_a_10_nm_film_percent": 36, "width_of_hyperbolic_range_eV": 0.0, "absorption_of_a_small_sphere_in_water_um2_per_um3": {"400 to 700 nm": 30, "700 to 1350 nm": 4.8}, "mean_interband_ε2_from_800_to_2500_nm": 41}, "structure": {"cell": {"a": 4.418, "c": 10.232}, "sites": [["La", "2g", 0, 0.5, 0.2554], ["Pd", "1a", 0, 0, 0], ["Pd", "2g", 0, 0.5, 0.6258], ["Ag", "1b", 0.5, 0.5, 0], ["Ga", "1c", 0.5, 0.5, 0.5], ["Ga", "1d", 0, 0, 0.5], ["Ga", "2g", 0, 0.5, 0.869]], "relaxed_in": "r²SCAN", "starting_structure": "a calculated one from the Alexandria database"}, "ground_state": {"method": "r²SCAN", "program": "dft", "energy_above_hull_meV_per_atom": 24, "magnetic_order": "none"}, "notes_on_the_results": {"notes": ["The free electrons' plasma energy is 4.49 eV (5.0 across c and 3.3 along c). The plasmon is given for light polarised across c, where the crystal conducts best. That polarisation's ε₁ first rises through zero at 3.18 eV, but with an ε₂ of 5.4 that is too damped to count as a plasmon. The lowest zero that is sharp, or has little loss, is the plasmon at 12.42 eV.", "Up to 8 eV, the mean ε₂ of the transitions between bands has a local peak of 8.1 at 4.3 eV. For light polarised across c, the ε₂ of the transitions between bands is already over 1 at 0.3 eV, the lowest energy that is looked at, so no onset is given. A clear window, in which it stays under 1 just above the plasmon, is looked for only where the plasmon lies under 5 eV.", "At 633 nm, depending on the polarisation, it reflects 64% across c and 68% along c, a contrast of 4 points.", "Between 0.5 and 5 eV, a small sphere of it in water absorbs with its most prominent peak at 2.92 eV, where its cross-section for each volume is 50 μm² per μm³ and ε is −2.6 + 5.1i for the polarisation that absorbs most. By 5 eV that cross-section has risen further, to 73. The sphere's plasmon needs ε₁ near −3.5 and a small ε₂.", "From 5.31 eV to 5.70 eV, ε₁ is negative for one polarisation and positive for another, and that is the widest of several such stretches. But to count as hyperbolic it has to be larger in size than ε₂ in both, and no such range is 0.05 eV wide. Within that stretch it comes nearest at 5.38 eV, where ε is 0.16 + 5.8i across c and −0.22 + 6.7i along c."]}, "run_times": {"this_property": ["r²SCAN single point with independent-particle optics (10 atoms, 294 k-points, 147-point k-mesh for the optics, 175 bands, k·p interpolation between the k-points): 2.2 min on 4 vCPUs (AMD EPYC)."]}}